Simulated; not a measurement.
{"formula": "CaMgCo2F8", "space_group": "Cmmm", "property": "magnetic ordering temperature, exchange couplings and magnons", "method": {"name": "r²SCAN+U (U = 2.3 eV on Co) fit to collinear orders' energies, with a classical Monte Carlo", "program": "The DFT code and UppASD 6.0.2", "known_error": "On oxides and fluorides with a U it was mostly too low, and came within a quarter of the measured ordering temperature for 7 of 9 in our first test but only 1 of 11 in a second, where it gave 0.1 to 2 times the measured one, and it was far too high for a ferromagnetic iodide."}, "notes": ["These values belong to the calculated collinear order, which may well not be the real one, and another order would have others.", "The couplings are from the energies of collinear orders, with the relaxed crystal held. 16 runs were made, in cells of up to 24 atoms. The k-meshes have 32 to 72 points.", "The Curie–Weiss temperature is much rougher than an ordering temperature, and can have the wrong sign where couplings compete.", "A coupling's neighbours are the number of such pairs that an atom of its first site has, on average.", "With the same couplings, quantum spins S would have mean-field and Curie–Weiss temperatures (S + 1)/S times as large as these classical ones.", "With a U the couplings and magnons may still be too strong. Classical spins order too low, which can hide that in the temperature.", "The remaining notes are on the crystal's structure and ground state.", "In our tests on five chlorides and bromides, the gap in r²SCAN with a U was up to 1.5 eV too narrow. We have tested no fluoride, whose gap may be several eV too narrow.", "r²SCAN+U can choose the wrong magnetic order, or give one to a crystal that really has none."], "caution": "Some of these results are doubtful; see the notes after them.", "structure": {"cell": {"a": 6.7, "b": 6.831, "c": 6.514}, "sites": [["Ca", "2a", 0, 0, 0], ["Mg", "2d", 0, 0, 0.5], ["Co", "4l", 0, 0.5, 0.2604], ["F", "4i", 0, 0.3216, 0], ["F", "4j", 0, 0.2992, 0.5], ["F", "8o", 0.2, 0, 0.2747]], "relaxed_in": "r²SCAN+U (U = 2.3 eV on Co)", "starting_structure": "a calculated one from the Alexandria database"}, "values": {"neel_temperature_K": 3.4, "mean_field_temperature_K": 14, "curie_weiss_temperature_K": -8.7, "model_keeps_the_order": null, "magnon_bandwidth_meV": null, "mean_spins_with_what_they_induce_μB": {"Co": 3.0}, "chief_couplings": [{"pair": "Co–Co", "distance_Å": 3.12, "neighbours": 1, "spins": "parallel", "J_meV": 0.76}, {"pair": "Co–Co", "distance_Å": 3.39, "neighbours": 1, "spins": "opposed", "J_meV": -2.42}, {"pair": "Co–Co", "distance_Å": 4.78, "neighbours": 4, "spins": "half opposed", "J_meV": 0.01}, {"pair": "Co–Co", "distance_Å": 5.71, "neighbours": 4, "spins": "half opposed", "J_meV": -0.06}, {"pair": "Co–Co", "distance_Å": 5.86, "neighbours": 4, "spins": "half opposed", "J_meV": -0.01}, {"pair": "Co–Co", "distance_Å": 6.51, "neighbours": 2, "spins": "opposed", "J_meV": -0.04}, {"pair": "Co–Co", "distance_Å": 6.7, "neighbours": 2, "spins": "opposed", "J_meV": -0.12}]}, "ground_state": {"method": "r²SCAN+U", "program": "dft", "energy_above_hull_meV_per_atom": 39, "magnetic_order": "antiferromagnetic"}, "notes_on_the_results": {"notes": ["They are fitted to E = −Σ J e·e over pairs of unit vectors, so a positive J favours parallel spins. There are 7 couplings, out to 6.7 Å, which take in those of longer bonds. The fit misses the energies by 0.01 meV per spin, where those energies span 3.5 meV per spin.", "All of one atom's couplings add up to: Co +3.50 meV. In such a sum each counts as positive where it favours this order. In the model, parallel spins lie 2.9 meV per spin above this order, with the structure held.", "Cooled in UppASD, the model ends in a spiral or canted state, 0.01 meV per spin below this order. That gain is 0.6% of the cooled state's energy. In that state the Co–Co pairs at 5.71 Å that are parallel in this order have a mean cosine of −0.14, and the Co–Co pairs at 5.71 Å that are opposed in this order have a mean cosine of −0.31. The gain is under twice what the fit misses its own energies by, so it doesn't show which state is really lower.", "In a classical Monte Carlo (UppASD) the cooled state orders at 3.4 K, against 14 K in mean field. That state isn't the collinear order that was calculated, but is nearly level with it and has no net moment either, so its temperatures are taken for the crystal's. In one direction its order has next to no stiffness, since its layers or chains are hardly coupled or since couplings cancel, and a lone layer or chain of such spins never quite orders. So the Monte Carlo's figure is only an estimate: the temperature at which the order spreads across the finite sample that was simulated, or across one of its layers. Whether and where the real crystal orders would depend on its anisotropy and on quantum fluctuations, which are left out."]}, "run_times": {"this_property": ["r²SCAN+U single point, 16 runs (spin-polarised): from 13 s (12 atoms, 72 k-points) to 27 s (24 atoms, 32 k-points) on 4 vCPUs (AMD EPYC), summing to 5.4 min.", "UppASD, classical Heisenberg Monte Carlo temperature scan with the model's ground state (4 spins and 36 couplings per cell, supercells of some thousands of spins): 24 s on 16 vCPUs (AMD EPYC).", "Together these used 28 vCPU-minutes."]}}